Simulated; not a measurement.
{"formula": "FePtSb6", "space_group": "C2/m", "property": "refractive index and optical absorption", "method": {"name": "r²SCAN with spin–orbit coupling, by independent particles, with the shift that would give HSE06's gap without the coupling, and without excitons, local fields or phonons", "program": "dft", "known_error": "In our tests it missed 15 measured gaps of compounds of Tl, Pb or Bi by 0.4 eV on average, mostly too low, and eight refractive indices were 4% too high."}, "notes": ["Each transition is smeared by 0.1 eV, which limits how well an onset is placed.", "The onsets share the error of HSE06's gap. In our tests on eight compounds of Cr, Fe, Co or Ni without moments, HSE06's gap was always wider than the measured one, by 0.5 to 2.3 eV, about as much as it lay above plain r²SCAN's.", "The remaining notes are on the crystal's structure and ground state.", "Without spin–orbit coupling, a narrow gap in r²SCAN+rVV10 of a compound of Sb, Te, Hg or Tl can be too wide as well as too narrow."], "caution": "Some of these results are doubtful; see the notes after them.", "values": {"refractive_index_at_long_wavelengths": 4.78, "electronic_permittivity": 22.9, "refractive_index_at_589_nm": 5.87, "refractive_index_at_589_nm_by_polarisation": {"along b": 5.72, "at 15° from c": 5.92, "at 30° from a": 5.97}, "birefringence_at_long_wavelengths": 0.215, "birefringence_at_589_nm": 0.246, "abbe_number": null, "onset_of_direct_absorption_at_1_per_μm_eV": 0.52, "onset_above_band_gap_eV": 0.07, "onset_of_direct_absorption_at_10_per_μm_eV": 1.44, "direct_absorption_at_589_nm_per_μm": 45, "efficiency_of_an_ideal_solar_cell_0.5_μm_thick_by_direct_absorption_percent": 10.3}, "structure": {"cell": {"a": 13, "b": 9.189, "c": 9.207, "beta": 134.86}, "sites": [["Fe", "4e", 0.25, 0.25, 0], ["Pt", "4f", 0.25, 0.25, 0.5], ["Sb", "4i", 0.151, 0, 0.3014], ["Sb", "4i", 0.1745, 0, 0.0148], ["Sb", "8j", 0.0099, 0.3442, 0.8478], ["Sb", "8j", 0.155, 0.1627, 0.6651]], "relaxed_in": "r²SCAN+rVV10", "starting_structure": "a calculated one from the Alexandria database"}, "ground_state": {"method": "r²SCAN+rVV10", "program": "dft", "energy_above_hull_meV_per_atom": 0, "magnetic_order": "none"}, "notes_on_the_results": {"notes": ["Every transition is moved up by 0.24 eV, which without the coupling would make the least direct gap 0.52 eV, as in HSE06. The coupling leaves r²SCAN's least direct gap as it is. It leaves r²SCAN's band gap as it is, so the band gap is taken as the 0.45 eV in HSE06.", "Some polarisation reaches 1 per μm at 0.52 eV, and each has done so by 0.69 eV. But they don't all reach it at once until 1.03 eV.", "Up to 8 eV, the mean ε₂, smoothed by 0.1 eV, has a peak of 33 at 2.6 eV.", "Light of 589 nm lies above the direct gap, so the index there is the real part of a complex one, which we haven't tested and which can change fast with the wavelength. The mean index doesn't rise from 656 nm to 486, where it is 5.91 and 5.14, so it has no Abbe number.", "Sunlight (AM1.5G) offers 66.8 mA/cm² above the band gap of 0.45 eV, of which a film 500 nm thick on a mirror, with no reflection at its front, absorbs 57.6 by direct transitions. With only the radiative loss of a perfect absorber with that gap, a film's efficiency would be 10.3%.", "Without the coupling, by the same functional and shift, absorption would reach 1 per μm at 0.52 eV, which is 0.07 eV above its band gap of 0.45 eV; at 589 nm the absorption would be 47 per μm and the index 5.99; a film's efficiency would be 10.3%.", "If this gap lies between the filled and the empty d levels of Fe, HSE06 may overstate it, since in pyrite it sets such levels over 1 eV farther apart than GW does (Zhang and Jiang, 2021, Front. Chem. 9, 747972). The onsets would then be too high, and the index too low."]}, "run_times": {"this_property": ["r²SCAN single point (16 atoms, 3×3×3 k-mesh): 17 s on 4 vCPUs (AMD EPYC).", "r²SCAN single point (16 atoms, 105 k-points): 8 s on 16 vCPUs (AMD EPYC).", "r²SCAN single point with band energies, 3 runs (16 atoms, 4×4×4 k-mesh): from 12 s (bands at 15 k-points) to 28 s (bands at 78 k-points) on 16 vCPUs (AMD EPYC), summing to 54 s.", "HSE06 single point with band energies, 2 runs (16 atoms, 32 k-points): 32 s (bands at 2 k-points) and 39 s (bands at 5 k-points) on 16 vCPUs (AMD EPYC).", "r²SCAN+SOC single point with band energies (16 atoms, 32 k-points, with a search for the band edges over many further k-points): 31 s on 16 vCPUs (AMD EPYC).", "r²SCAN+SOC ground state and band symmetries (16 atoms, 4×4×4 k-mesh): 3.2 min on 16 vCPUs (AMD EPYC).", "r²SCAN+SOC single point with independent-particle optics (16 atoms, 4×4×4 k-mesh, 8×8×8 k-mesh for the optics, 432 bands): 9.7 min on 16 vCPUs (AMD EPYC).", "r²SCAN single point with independent-particle optics, 2 runs (16 atoms, 216 bands): 56 s (105 k-points, k·p interpolation between the k-points) and 83 s (4×4×4 k-mesh, 8×8×8 k-mesh for the optics) on 16 vCPUs.", "Together these used 4.8 vCPU-hours."]}}